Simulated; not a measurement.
{"formula": "SrSnOTe", "space_group": "Pbcm", "property": "spin–orbit splittings at the band edges", "method": {"name": "r²SCAN with spin–orbit coupling", "program": "dft", "known_error": "In our tests on 11 semiconductors with no atom heavier than tellurium, r²SCAN's split-off energies were typically 5% under the measured ones (in Carrier and Wei, arXiv:cond-mat/0403409), while its gaps are usually too narrow, and its spin splittings have had only one test against measurement (Sakano et al., arXiv:1205.3005)."}, "notes": ["The bands, and so the gap, were made self-consistent with spin–orbit coupling, with no atom moved.", "The crystal has an inversion, which with time reversal keeps every level twofold, so no band's spins are split.", "The remaining notes are on the crystal's structure and ground state.", "The gap in r²SCAN+rVV10 is typically 20 to 30% too narrow, by our tests.", "With spin–orbit coupling a gap in r²SCAN+rVV10 is usually too narrow, so it needn't be nearer the real one than the gap without."], "structure": {"cell": {"a": 8.793, "b": 8.206, "c": 6.114}, "sites": [["Sr", "4d", 0.1911, 0.0472, 0.25], ["Sn", "4d", 0.4364, 0.387, 0.25], ["O", "4c", 0.3328, 0.25, 0], ["Te", "4d", 0.1807, 0.6041, 0.25]], "relaxed_in": "r²SCAN+rVV10", "starting_structure": "a calculated one from the Open Quantum Materials Database"}, "values": {"r²SCAN_gap_without_the_coupling_eV": 1.43, "r²SCAN_gap_with_the_coupling_eV": 1.26, "valence_top_at": "Γ", "conduction_bottom_at": "Γ", "valence_spin_splitting_meV": 0, "valence_spin_splitting_coefficient_α_eV_Å": 0, "conduction_spin_splitting_meV": 0, "conduction_spin_splitting_coefficient_α_eV_Å": 0}, "ground_state": {"method": "r²SCAN+rVV10", "program": "dft", "energy_above_hull_meV_per_atom": 131, "magnetic_order": "none"}, "notes_on_the_results": {"notes": ["Without the coupling, neither edge is a threefold level that lies clear of the other bands, so no split-off energy is given."]}, "run_times": {"this_property": ["r²SCAN single point, 2 runs (16 atoms): 15 s (24 k-points) and 30 s (90 k-points) on 4 vCPUs (Intel Xeon).", "r²SCAN single point with band energies (16 atoms, 24 k-points, bands at 57 k-points): 33 s on 16 vCPUs (Intel Xeon).", "r²SCAN single point with band energies (16 atoms, 24 k-points, bands at 4 k-points): 19 s on 4 vCPUs (Intel Xeon).", "r²SCAN+SOC single point with band energies (16 atoms, 24 k-points, with a search for the band edges over many further k-points): 31 s on 16 vCPUs (Intel Xeon).", "Together these used 21 vCPU-minutes."]}}